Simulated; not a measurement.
{"conductor": "Rh (fcc)", "boundary": "Σ5 (210)[001] symmetric tilt boundary", "disorientation_deg": 36.9, "guest": "Cu", "series": ["The resistance that guests add to the Σ5 (210)[001] symmetric tilt boundary of Rh (fcc)", "The resistance that Cu adds to conductors' grain boundaries"], "method": "Landauer transmission at zero bias between two semi-infinite perfect crystals, from plane-wave PAW DFT in our DFT code, in r²SCAN, PBEsol and LAK (the meta-GGA of Lebeda, Aschebrock and Kümmel), all on one structure. The junction's potential comes from a slab of 59 atoms, with about 15 Å or more of each crystal, k-points that span 38 Å or more, a Gaussian smearing of 0.1 eV and no search for lower electronic states. Each crystal's potential comes from a bulk run of its own. The plane waves fade out smoothly around 450 eV in r²SCAN, 360 eV in PBEsol and 570 eV in LAK. The conductance per area, G, is averaged over the electrons' energies at 300 K, with the atoms at rest, and is summed over 911 inequivalent k-points in r²SCAN, which the program refined. With G₁ and G₂ the perfect crystals' ballistic conductances, the specific resistance is 1/G − (1/G₁ + 1/G₂)/2, a formula that takes the arriving electrons' directions to be randomised. 1 fΩ m² is 10⁻¹⁵ Ω m². Those sizes and methods are of the cell with 6.19 guests per nm². The clean boundary has the same cutoffs, in its own repeat.", "structure_found_by": "The clean boundary is flat, ordered and at 0 K. 1,798 trials on interatomic potentials, ranked by the learned potential PET-MAD, proposed its forms. r²SCAN relaxed the best in a periodic bicrystal, whose boundaries are about 13 Å apart, and this is the lowest that ended soundly, or the simplest that ties with it. It was then set between two perfect crystals at r²SCAN's lattice, which were held at the offset of that bicrystal's grains, and r²SCAN relaxed the 20 Å between them again, in a slab with about 7 Å or more of each. At 1.24 guests per nm², a learned potential proposed the guest's sites, r²SCAN relaxed 7 of them, and the lowest sound one was taken. Each denser cell starts from that site in a smaller repeat, with no new search, so it needn't be the lowest form at its coverage, and whether it would form wasn't calculated. Every cell was relaxed as a bicrystal with guests at one of its two boundaries, whose grains could part and slide, and then between perfect crystals as the clean one was. The guests are an ordered array, and not a random one. The dilute guest had no moment over 0.1 μB, so no cell has spin.", "tests": "On 15 ordered grain boundaries in 11 conductors, 25 Å of each crystal in the slab changed the resistance by at most 0.5%. Relaxing a region about 10 Å thicker around each of those boundaries changed its resistance by at most 2%. As a second code, SIESTA with TBtrans repeated 200 of our smaller ordered boundaries in PBEsol, on the same structures and by the same formula. Of those, 95 had a guest, and 183 were drawn at random. It gave no result on 2 more. Our DFT code's whole resistance differed from SIESTA's by a median 1.3%, and by at most 20%. In seven null tests, in which the guest was the host's own atom in a shaken supercell, the resistance came within 1.5% of the clean boundary's, and our margin for a real change is twice that. Without the refined run, what the guests add in the main method moved by a median 0.2% of the clean boundary's resistance, and by at most 3%, in 51 cells of 19 cases. A null test at copper's coherent twin was then 3.6% off, so without that run the margin is 7% at a boundary that reflects under a tenth.", "lab_check": "We found no usable measurement of what a known amount of an impurity adds to a boundary's resistance. On elemental metals' clean boundaries this method missed its lab check, as in earlier studies, since real polycrystals resisted up to several times as much.", "the_dilute_site": {"about": "In r²SCAN, PBEsol and RPBE, on r²SCAN's structures, scaled to each method's lattice, at a fixed length and at 0 K. A negative energy favours the boundary over the guest's lowest site in the bulk. In 20 tests, twice the area moved such an energy by about 0.04 eV on average (3 to 6% of the mean size), and by 0.2 eV at most. The lab check above isn't of these energies.", "sort": "in place of Rh", "distance_from_the_boundary's_plane_A": 1.27, "segregation_energy_eV": {"r²SCAN": -0.21, "PBEsol": -0.27, "RPBE": -0.2}}, "by_coverage": [{"guests_per_nm2": 1.24, "guests'_spacing_along_their_rows_and_between_those_A": [8.5, 9.5], "doubts": ["Some of these results are doubtful; see the notes after them."], "results": {"r²SCAN": {"specific_resistance_fOhm_m2": 0.354, "conductance_per_fOhm_m2": 1.284, "perfect_crystal's_ballistic_conductance_per_fOhm_m2": 2.36, "percent_of_channels_reflected": 45.5, "program's_estimate_of_the_k_sum's_error_in_the_conductance_percent": 0.7}, "PBEsol": {"specific_resistance_fOhm_m2": 0.363, "conductance_per_fOhm_m2": 1.265, "perfect_crystal's_ballistic_conductance_per_fOhm_m2": 2.34, "percent_of_channels_reflected": 45.9, "program's_estimate_of_the_k_sum's_error_in_the_conductance_percent": 0.9}, "LAK": {"specific_resistance_fOhm_m2": 0.345, "conductance_per_fOhm_m2": 1.305, "perfect_crystal's_ballistic_conductance_per_fOhm_m2": 2.37, "percent_of_channels_reflected": 45.0, "program's_estimate_of_the_k_sum's_error_in_the_conductance_percent": 0.7}}, "clean_boundary's_specific_resistance_fOhm_m2": {"r²SCAN": 0.309, "PBEsol": 0.317, "LAK": 0.302}, "added_resistance_fOhm_m2": {"r²SCAN": 0.045, "PBEsol": 0.045, "LAK": 0.043}, "added_as_percent_of_the_clean": {"r²SCAN": 15, "PBEsol": 14, "LAK": 14}, "agreement": "All 3 methods with a value have it raise the resistance, by 14% to 15%.", "in_r²SCAN": {"guest's_neighbours_within_1.25_times_its_shortest_bonds_A": {"Rh": [2.36, 2.52, 2.56, 2.56, 2.62, 2.62, 2.65, 2.77, 2.87, 2.87]}, "widening_over_the_clean_boundary_A": -0.03, "grains'_slide_from_the_start_A": 0.03, "largest_change_in_a_distance_under_3.5_A_from_the_start_A": 0.02, "guest's_Bader_charge_e": 0.2}, "notes_on_the_results": {"doubts": ["In r²SCAN and PBEsol and LAK this cell or the clean one lacks the second, refined self-consistent run, so their difference is less sure.", "In the transmission's longer slab r²SCAN leaves a force of 0.11 eV/Å on a relaxed atom."]}}, {"guests_per_nm2": 3.1, "guests'_spacing_along_their_rows_and_between_those_A": [4.7, 6.9], "doubts": ["Some of these results are doubtful; see the notes after them."], "results": {"r²SCAN": {"specific_resistance_fOhm_m2": 0.441, "conductance_per_fOhm_m2": 1.155, "perfect_crystal's_ballistic_conductance_per_fOhm_m2": 2.35, "percent_of_channels_reflected": 50.9, "program's_estimate_of_the_k_sum's_error_in_the_conductance_percent": 0.8}, "PBEsol": {"specific_resistance_fOhm_m2": 0.45, "conductance_per_fOhm_m2": 1.141, "perfect_crystal's_ballistic_conductance_per_fOhm_m2": 2.34, "percent_of_channels_reflected": 51.3, "program's_estimate_of_the_k_sum's_error_in_the_conductance_percent": 0.8}, "LAK": {"specific_resistance_fOhm_m2": 0.426, "conductance_per_fOhm_m2": 1.18, "perfect_crystal's_ballistic_conductance_per_fOhm_m2": 2.37, "percent_of_channels_reflected": 50.2, "program's_estimate_of_the_k_sum's_error_in_the_conductance_percent": 0.8}}, "clean_boundary's_specific_resistance_fOhm_m2": {"r²SCAN": 0.309, "PBEsol": 0.317, "LAK": 0.302}, "added_resistance_fOhm_m2": {"r²SCAN": 0.132, "PBEsol": 0.132, "LAK": 0.124}, "added_as_percent_of_the_clean": {"r²SCAN": 43, "PBEsol": 42, "LAK": 41}, "agreement": "All 3 methods with a value have it raise the resistance, by 41% to 43%.", "in_r²SCAN": {"guest's_neighbours_within_1.25_times_its_shortest_bonds_A": {"Rh": [2.35, 2.5, 2.56, 2.56, 2.61, 2.62, 2.63, 2.68, 2.93, 2.94]}, "widening_over_the_clean_boundary_A": -0.09, "grains'_slide_from_the_start_A": 0.12, "largest_change_in_a_distance_under_3.5_A_from_the_start_A": 0.1, "guest's_Bader_charge_e": 0.2}, "notes_on_the_results": {"doubts": ["In r²SCAN and PBEsol and LAK this cell or the clean one lacks the second, refined self-consistent run, so their difference is less sure.", "In the transmission's longer slab r²SCAN leaves a force of 0.12 eV/Å on a relaxed atom."]}}, {"guests_per_nm2": 6.19, "guests'_spacing_along_their_rows_and_between_those_A": [3.8, 4.3], "doubts": ["Some of these results are doubtful; see the notes after them."], "results": {"r²SCAN": {"specific_resistance_fOhm_m2": 0.565, "conductance_per_fOhm_m2": 1.011, "perfect_crystal's_ballistic_conductance_per_fOhm_m2": 2.36, "percent_of_channels_reflected": 57.1, "program's_estimate_of_the_k_sum's_error_in_the_conductance_percent": 0.8}, "PBEsol": {"specific_resistance_fOhm_m2": 0.572, "conductance_per_fOhm_m2": 1.001, "perfect_crystal's_ballistic_conductance_per_fOhm_m2": 2.34, "percent_of_channels_reflected": 57.3, "program's_estimate_of_the_k_sum's_error_in_the_conductance_percent": 0.8}, "LAK": {"specific_resistance_fOhm_m2": 0.548, "conductance_per_fOhm_m2": 1.032, "perfect_crystal's_ballistic_conductance_per_fOhm_m2": 2.37, "percent_of_channels_reflected": 56.5, "program's_estimate_of_the_k_sum's_error_in_the_conductance_percent": 0.8}}, "clean_boundary's_specific_resistance_fOhm_m2": {"r²SCAN": 0.309, "PBEsol": 0.317, "LAK": 0.302}, "added_resistance_fOhm_m2": {"r²SCAN": 0.256, "PBEsol": 0.255, "LAK": 0.246}, "added_as_percent_of_the_clean": {"r²SCAN": 83, "PBEsol": 80, "LAK": 81}, "agreement": "All 3 methods with a value have it raise the resistance, by 80% to 83%.", "in_r²SCAN": {"guest's_neighbours_within_1.25_times_its_shortest_bonds_A": {"Rh": [2.34, 2.47, 2.55, 2.55, 2.61, 2.61, 2.62, 2.64, 2.97, 2.97]}, "widening_over_the_clean_boundary_A": -0.18, "grains'_slide_from_the_start_A": 0.21, "largest_change_in_a_distance_under_3.5_A_from_the_start_A": 0.14, "guest's_Bader_charge_e": 0.19}, "notes_on_the_results": {"doubts": ["In r²SCAN and PBEsol and LAK this cell or the clean one lacks the second, refined self-consistent run, so their difference is less sure.", "In the transmission's longer slab r²SCAN leaves a force of 0.11 eV/Å on a relaxed atom."]}}], "the_boundary": {"about": "In r²SCAN, for the clean boundary in the periodic bicrystal. A bond joins atoms within 3.24 Å. An atom is disturbed if its neighbours lie, as a root mean square, over a tenth of the shortest bond from their places in either grain.", "lattice_constants_A": [3.801, 3.801, 3.801], "energy_J_m2": 1.457, "excess_volume_A3_per_A2": 0.38, "repeat's_area_A2": 16.1, "the_boundary's_plane_is": "no mirror or glide plane", "disturbed_atoms_per_nm2": 31.0, "net_bonds_missing_per_nm2": 18.6, "shortest_distances_A": {"bicrystal": {"Rh–Rh": 2.37}, "bulk": {"Rh–Rh": 2.69}}}, "structure_at_6.19_guests_per_nm2": {"guest's_place_among_the_atoms_between_counted_from_0": 10, "repeat_in_the_plane_A": [[3.8006, 0.0, 0.0], [-1.9003, 4.2492, 0.0]], "lower_crystal": {"fills_the_heights_below_A": 3.126, "vectors_A": [[-3.8006, 0.0, 0.0], [-1.9003, -4.2492, 0.0], [-1.9003, -1.6997, 0.8498]], "atoms_A": [["Rh", 0.949, 3.502, 6.95]]}, "atoms_between_A": [["Rh", 0.949, 1.805, 3.543], ["Rh", 2.85, 0.099, 4.41], ["Rh", -0.951, 2.648, 5.242], ["Rh", 0.949, 0.949, 6.1], ["Rh", 0.95, 3.5, 6.945], ["Rh", 2.85, 1.796, 7.79], ["Rh", 0.949, 0.09, 8.664], ["Rh", 0.949, 2.649, 9.462], ["Rh", 2.85, 0.909, 10.343], ["Rh", -0.951, 3.503, 11.218], ["Cu", 0.95, 1.798, 11.785], ["Rh", 0.949, 4.129, 13.026], ["Rh", 0.949, 1.495, 14.101], ["Rh", -0.951, 3.241, 14.719], ["Rh", 2.849, 0.675, 15.64], ["Rh", 0.949, 2.391, 16.524], ["Rh", -0.951, 4.077, 17.33], ["Rh", 2.849, 1.527, 18.198], ["Rh", 0.949, 3.225, 19.057], ["Rh", 0.949, 0.673, 19.885], ["Rh", -0.951, 2.375, 20.749], ["Rh", 0.949, 4.08, 21.593], ["Rh", 0.949, 1.534, 22.444]], "upper_crystal": {"fills_the_heights_above_A": 22.869, "vectors_A": [[3.8006, 0.0, 0.0], [1.9003, 4.2492, 0.0], [1.9003, 1.6997, 0.8498]], "atoms_A": [["Rh", 0.949, 0.679, 19.895]]}}, "run_times": ["r²SCAN relaxation between two leads, in our DFT code, 2 runs (39 atoms): 35 to 64 s each on 16 vCPUs (AMD EPYC).", "r²SCAN relaxation of a bicrystal and its third vector, in our DFT code (150 atoms): 614 s on 32 vCPUs (Intel Xeon).", "r²SCAN relaxation of a bicrystal and its third vector, in our DFT code (150 atoms): 17 s on one H200.", "r²SCAN relaxation between two leads, in our DFT code, 2 runs (78 to 195 atoms): 93 to 694 s each on 32 vCPUs (AMD EPYC, Intel Xeon).", "r²SCAN transmission in our DFT code (295 atoms): 467 s on one H100.", "PBEsol transmission in our DFT code (295 atoms): 351 s on one H100.", "LAK transmission in our DFT code (295 atoms): 573 s on one H100.", "r²SCAN transmission in our DFT code, 2 runs (59 atoms): 372 to 759 s each on 16 vCPUs (AMD EPYC).", "PBEsol transmission in our DFT code, 2 runs (59 atoms): 280 to 795 s each on 16 vCPUs (AMD EPYC, Intel Xeon).", "LAK transmission in our DFT code, 2 runs (59 atoms): 400 to 796 s each on 16 vCPUs (AMD EPYC).", "r²SCAN relaxation of a bicrystal and its third vector, in our DFT code, 4 runs (30 to 60 atoms): 33 to 123 s each on 16 vCPUs (AMD EPYC).", "r²SCAN transmission in our DFT code (118 atoms): 1,226 s on 32 vCPUs (Intel Xeon).", "PBEsol transmission in our DFT code (118 atoms): 1,086 s on 32 vCPUs (Intel Xeon).", "LAK transmission in our DFT code (118 atoms): 913 s on 32 vCPUs (AMD EPYC)."]}